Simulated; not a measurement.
{"material": "WTeS on In₂Se₃-oct", "family": "stacked monolayers of unlike semiconductors", "design": {"first": "In2Se3-oct", "second": "WTeS"}, "what": "The band offsets of one monolayer on another. The barrier for an electron is the second sheet's conduction edge less the first's, and for a hole the first's valence edge less the second's. Where a sheet's two faces are of different elements, the one named last faces the other sheet. A polar sheet's free structure may be given either way up. No sheet's stability was tested. Structures are Cartesian, in Å.", "method": "Each free sheet is relaxed in r²SCAN+rVV10 within its structure type, after a rough relaxation in PBEsol. Its band edges against the vacuum are HSE06's, with r²SCAN's shift by spin–orbit coupling. A slightly strained common cell, relaxed in r²SCAN+rVV10, adds the dipole that joining makes. It stands for a twisted or incommensurate stack, on which the spacing and binding depend. The sheets' mixing of states and screening of each other are left out, as are excitons, and an alloy is one ordered cell. All is in VASP, without spin polarisation.", "check_against_measurements": {"summary": "No barrier for electrons was scored against a measurement in this family. Five between dichalcogenides of Mo, W or Pt were missed by 0.07 eV on average (Baranowski 2017, Li 2021, Catanzaro 2023, Zhao 2024, Zhang 2025). The one that was found for another sheet, from MoS₂ into BN, is converted from two measurements for holes that disagree (Xing 2020, Huberich 2026), and the calculation is 1.3 eV under their mean. The barrier for holes failed its check, mostly through doubtful measurements that it missed by up to 2.8 eV, as from WSe₂ into SnS₂ (Zribi 2019). It was 0.4 to 0.5 eV too small into BN from three dichalcogenides (Ulstrup 2019, Sushko 2020, Magorrian 2022), and 0.4 too large from MoSe₂ into PbI₂ (Xiao 2020). From WS₂ into GaS it is 0.97 eV, against 0.58 for stoichiometric GaS and 0.92 for a sulphur-poor film (Lu 2021). The least change below is a guess from those misses. No binding energy was checked.", "properties": {"barrier for electrons": {"bar": "unchecked", "least_change_taken_as_resolved": "0.6 eV"}}, "failed": {"barrier for holes": "an error in a change of 1.12 eV, against a bar of 0.35 and 1.07 for predicting no change, mostly through three doubtful measurements among nine"}}, "first": {"name": "In2Se3-oct", "formula": "In2Se3", "structure_type": "the polar α form, whose octahedral In is nearer the other sheet for oct, and whose tetrahedral In for tet", "edges_against_the_facing_vacuum_eV": {"r2SCAN": {"valence": -6.705, "conduction": -5.499}, "HSE06": {"valence": -6.989, "conduction": -5.432}, "HSE06_with_spin_orbit_shift": {"valence": -6.934, "conduction": -5.43}}, "edges_in_this_cell's_zone": ["Γ", "Γ"], "gap_eV": 1.504, "least_direct_gap_eV": 1.504, "vacuum_rise_from_far_to_facing_side_eV": 1.433, "before_relaxing": {"symbols": ["Se", "In", "Se", "In", "Se"], "cell": [[4.0348, 0.0, 0.0], [-2.0174, 3.494239, 0.0], [0.0, 0.0, 20.217328]], "positions": [[0.0, 0.0, 7.0], [0.0, 2.329493, 8.199109], [0.0, 2.329493, 10.819109], [2.0174, 1.164746, 12.018218], [0.0, 0.0, 13.217328]]}, "relaxed": {"symbols": ["Se", "In", "Se", "In", "Se"], "cell": [[4.032916, 0.0, 0.0], [-2.016458, 3.492607, 0.0], [0.0, 0.0, 20.744168]], "positions": [[0.0, 0.0, 7.0], [-0.0, 2.328405, 8.237844], [-0.0, 2.328405, 10.748834], [2.016458, 1.164202, 12.42927], [0.0, 0.0, 13.744168]]}}, "second": {"name": "WTeS", "formula": "WTeS", "structure_type": "trigonal prisms, like MoS₂", "edges_against_the_facing_vacuum_eV": {"r2SCAN": {"valence": -5.868, "conduction": -4.512}, "HSE06": {"valence": -6.12, "conduction": -4.383}, "HSE06_with_spin_orbit_shift": {"valence": -6.078, "conduction": -4.428}}, "edges_in_this_cell's_zone": ["0.06 Å⁻¹ from Γ", "K"], "gap_eV": 1.649, "least_direct_gap_eV": 1.746, "vacuum_rise_from_far_to_facing_side_eV": 1.481, "before_relaxing": {"symbols": ["S", "W", "Te"], "cell": [[3.1702, 0.0, 0.0], [-1.5851, 2.745474, 0.0], [0.0, 0.0, 17.635568]], "positions": [[0.0, 1.830316, 7.0], [0.0, 0.0, 8.583144], [0.0, 1.830316, 10.635568]]}, "relaxed": {"symbols": ["S", "W", "Te"], "cell": [[3.349885, 0.0, 0.0], [-1.674943, 2.901086, 0.0], [0.0, 0.0, 17.371237]], "positions": [[-0.0, 1.934057, 7.0], [-0.0, 0.0, 8.476005], [-0.0, 1.934057, 10.371237]]}}, "alignment": "type II, with electrons in In₂Se₃-oct and holes in WTeS, 0.85 eV apart", "barriers_from_first_into_second_eV": {"electron": 0.795, "hole": -0.65}, "stack": {"principal_strains": [[-0.0202, -0.0202], [0.0215, 0.0215]], "spacing_A": 3.336, "rigid_binding_meV_per_A2": 15.89, "rise_of_second_sheet_by_the_dipole_eV": -0.207, "before_relaxing": {"symbols": ["Se", "In", "Se", "In", "Se", "Se", "In", "Se", "In", "Se", "Se", "In", "Se", "In", "Se", "S", "W", "Te", "S", "W", "Te", "S", "W", "Te", "S", "W", "Te"], "cell": [[6.843981, 0.0, 0.0], [3.42199, 5.927061, 0.0], [0.0, 0.0, 27.454405]], "positions": [[0.0, 0.0, 7.0], [2.281327, 0.0, 8.237844], [2.281327, 0.0, 10.748834], [4.562654, 3.951374, 12.42927], [0.0, 0.0, 13.744168], [3.42199, 1.975687, 7.0], [5.703318, 1.975687, 8.237844], [5.703318, 1.975687, 10.748834], [4.562654, 0.0, 12.42927], [3.42199, 1.975687, 13.744168], [6.843981, 3.951374, 7.0], [2.281327, 3.951374, 8.237844], [2.281327, 3.951374, 10.748834], [1.140663, 1.975687, 12.42927], [6.843981, 3.951374, 13.744168], [3.73199, 2.145687, 17.083168], [2.020995, 3.133531, 18.559173], [3.73199, 2.145687, 20.454405], [7.15398, 2.145687, 17.083168], [5.442986, 3.133531, 18.559173], [7.15398, 2.145687, 20.454405], [5.442985, 5.109218, 17.083168], [0.31, 0.17, 18.559173], [5.442985, 5.109218, 20.454405], [8.864976, 5.109218, 17.083168], [3.73199, 0.17, 18.559173], [8.864976, 5.109218, 20.454405]]}, "relaxed": {"symbols": ["Se", "In", "Se", "In", "Se", "Se", "In", "Se", "In", "Se", "Se", "In", "Se", "In", "Se", "S", "W", "Te", "S", "W", "Te", "S", "W", "Te", "S", "W", "Te"], "cell": [[6.843981, 0.0, 0.0], [3.42199, 5.927061, 0.0], [0.0, 0.0, 27.505639]], "positions": [[-0.000718, -0.000161, 7.000252], [2.280487, -0.002146, 8.288322], [2.280732, -0.002033, 10.796147], [4.565587, 3.955991, 12.500609], [0.002494, 0.001933, 13.861618], [3.421644, 1.975263, 7.002723], [5.703962, 1.975437, 8.289117], [5.701734, 1.975307, 10.798621], [4.565648, -0.006674, 12.499382], [3.416479, 1.972242, 13.82913], [6.843934, 3.950175, 7.0], [2.280567, 3.952125, 8.288875], [2.281095, 3.950458, 10.798003], [7.977072, 1.975428, 12.497077], [6.845383, 3.950777, 13.864477], [3.737757, 2.149879, 17.205324], [2.019849, 3.134534, 18.637637], [3.733747, 2.146848, 20.505639], [7.156663, 2.144216, 17.180655], [5.447683, 3.136982, 18.63764], [7.154983, 2.144401, 20.503254], [5.442237, 5.113318, 17.180929], [0.308225, 0.16969, 18.634431], [5.442112, 5.110558, 20.503446], [8.862278, 5.108761, 17.182463], [3.73136, 0.169413, 18.637722], [8.864676, 5.109266, 20.50354]]}}, "run_times": ["r²SCAN+rVV10 relaxation of a free sheet in VASP, on 8×8 k-points (5 atoms): 721 s on 16 vCPUs (AMD EPYC).", "r²SCAN and HSE06 bands of a free sheet in VASP, on 12×12 k-points (5 atoms): 525 s on 16 vCPUs (Intel Xeon).", "r²SCAN bands of a free sheet with spin–orbit coupling in VASP, on 24×24 k-points (5 atoms): 746 s on 16 vCPUs (AMD EPYC).", "r²SCAN+rVV10 relaxation of a free sheet in VASP, on 10×10 k-points (3 atoms): 247 s on 16 vCPUs (Intel Xeon).", "r²SCAN and HSE06 bands of a free sheet in VASP, on 18×18 k-points (3 atoms): 421 s on 16 vCPUs (AMD EPYC).", "r²SCAN bands of a free sheet with spin–orbit coupling in VASP, on 36×36 k-points (3 atoms): 406 s on 16 vCPUs (Intel Xeon).", "r²SCAN+rVV10 search for the stack's spacing in VASP, on 3×3 k-points (27 atoms): 332 s on 16 vCPUs (AMD EPYC).", "r²SCAN+rVV10 relaxation of the stack in VASP, on 3×3 k-points (27 atoms): 1,469 s on 16 vCPUs (AMD EPYC).", "r²SCAN+rVV10 energy and dipole of the stack in VASP, on 3×3 k-points (27 atoms): 361 s on 16 vCPUs (AMD EPYC).", "r²SCAN+rVV10 energy and dipole of the stack's lower sheet in VASP, on 3×3 k-points (15 atoms): 209 s on 16 vCPUs (AMD EPYC).", "r²SCAN+rVV10 energy and dipole of the stack's upper sheet in VASP, on 3×3 k-points (12 atoms): 218 s on 16 vCPUs (AMD EPYC)."]}